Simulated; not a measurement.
{"formula": "RbTl3Mn2Cl9", "space_group": "P-3m1", "property": "band gap", "method": {"name": "HSE06, without phonons or spin–orbit coupling", "program": "dft", "known_error": "In our tests HSE06 and r²SCAN disagreed on which magnets are half-metals, as on Co₂MnSi and Co₂FeSi, and we have no test of one spin's gap against measurement."}, "notes": ["HSE06 exaggerates a metal's splitting of the spins, and can make a half-metal of one that really has no such gap, or no moments.", "The calculation keeps the crystal's symmetry, so it could miss a gap that needs orbitals or charges to order, or atoms to pair.", "The remaining notes are on the crystal's structure and ground state.", "r²SCAN+U+rVV10 can choose the wrong magnetic order, or give one to a crystal that really has none."], "caution": "The crystal's structure or ground state is in some doubt; see the notes after the results.", "structure": {"cell": {"a": 6.968, "c": 10.555}, "sites": [["Rb", "1a", 0, 0, 0], ["Tl", "1b", 0, 0, 0.5], ["Tl", "2d", "1/3", "2/3", 0.2594], ["Mn", "2d", "1/3", "2/3", 0.6494], ["Cl", "3f", 0.5, 0, 0.5], ["Cl", "6i", 0.1661, 0.8339, 0.7653]], "relaxed_in": "r²SCAN+U+rVV10 (U = 1.7 eV on Mn)", "starting_structure": "a calculated one from the Alexandria database"}, "values": {"band_gap_eV": 0.0, "gap_of_one_spin_eV": 4.91, "sizes_of_the_largest_moments_within_atomic_spheres_μB": {"Mn": 4.15}}, "ground_state": {"method": "r²SCAN+U+rVV10", "program": "dft", "energy_above_hull_meV_per_atom": 86, "band_gap_eV": 0.0, "band_gap_with_spin_orbit_eV": 0.0, "magnetic_order": "ferromagnetic", "kind_of_order_is_decided_in_this_method": false}, "notes_on_the_results": {"notes": ["It is a half-metal in HSE06: the minority spin has a gap of 4.91 eV, with the Fermi level about 1.3 eV above the gap's lower edge.", "In r²SCAN+U+rVV10 it is a half-metal too.", "The remaining notes are on the crystal's structure and ground state.", "The magnetic order is undecided, since the lowest states are too close to rank with confidence.", "The Mn ions lie on a symmetry axis and, by a rough count from the net moment, may have their d level partly filled, and no run started from a Jahn–Teller distortion that alternates from ion to ion. So r²SCAN+U+rVV10 could have missed a gap that needs such a distortion, or an order of the orbitals or charges.", "The ground state's Fermi level lies about 0.2 eV below a gap of about 2.9 eV, with 1 hole between them for every 15 atoms.", "The crystal comes out as a metal with its U, which suits insulators: a U favours moments, and an order of charges or orbitals that would open a gap can be missed."]}, "run_times": {"this_property": ["HSE06 single point with band energies (15 atoms, 36 k-points, bands at 3 k-points, spin-polarised): 2.1 min on 16 vCPUs (Intel Xeon).", "HSE06 single point with band energies (15 atoms, 36 k-points, bands at 3 k-points, spin-polarised): 53 s on 32 vCPUs (Intel Xeon).", "PBEsol+U single point, 2 runs (15 atoms, 9 k-points, spin-polarised): 8 s each on 4 vCPUs (Intel Xeon).", "PBEsol+U search for the lowest filling of the orbitals (15 atoms, 9 k-points, spin-polarised, light settings): 9 s on 4 vCPUs (Intel Xeon).", "Together these used 63 vCPU-minutes."]}}